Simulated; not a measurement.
{"title": "HBr splitting its H–Br bond, from starts over Ga and AsH, on GaAs(100)-(2×2), ending in As dimers with one H each", "sort": "an etchant's dissociation", "process": "chemical etching, by neutral molecules or atoms in a vacuum, with no ions, light or solvent", "equation": "*AsH + HBr(g) → Br (on 2 Ga) + *AsH–H", "notation": "A star marks an atom that is bound to the rest of the solid, a dot a dangling bond, and (g) one molecule or atom in the gas.", "surface": "GaAs(100)-(2×2), ending in As dimers with one H each.", "molecules": ["HBr, hydrogen bromide"], "series": [{"series": "A molecule parts over two of the surface's atoms (the proton's relay: none; the surface: GaAs(100)-(2×2), ending in As dimers with one H each; the atoms to which its halves are drawn: Ga and AsH)", "what_changes": "the etchant", "here": "HBr"}, {"series": "A molecule parts over two of the surface's atoms (the etchant: HBr; the proton's relay: none; the atoms to which its halves are drawn: a cation and AsH)", "what_changes": "the surface and its site", "here": "GaAs(100)-(2×2), ending in As dimers with one H each; Ga and AsH"}], "method": {"slab": "The slab was cut from the bulk crystal, with 9 atomic layers and a back of As dimers with one H each, which fills its bands. The lowest 4 layers and their H are held. For this record DFT relaxed all but the 36 held atoms of the slab's 80 (Ga₃₂As₄₀H₈), in a periodic cell of 11.30 by 11.30 Å at 90° (1.28 nm²) that is 27.5 Å high.", "dft": "Plane-wave PAW DFT, with a cutoff of 510 eV (around which the plane waves fade out), a 2×2 mesh of k-points shifted from Γ by 0.5 and 0.5 of a step, Gaussian smearing of 0.01 eV and a dipole correction. Each gas is one molecule in a box, at the same cutoff. Structures were converged on r²SCAN+rVV10's own forces, to 0.03 eV/Å unless a doubt says otherwise, by our optimiser, in which a learned potential only chooses the next point. Each energy is then a single point with a search for lower electronic states, magnetic ones included. The values in HSE06-D3(BJ), rev-vdW-DF2, RPBE and ωB97M-V are such single points on r²SCAN+rVV10's structures, and not those methods' own minima or saddles. RPBE has no dispersion term, so can put a state that dispersion binds, as it does a large adsorbed molecule, far too high.", "search": "Paths were searched with the potential PET-MAD (PET-MAD-S 1.6, learned from r²SCAN without spin), with D3(BJ) added. From 2 choices of reacting atoms it relaxed 97 poses with the bonds half made, tried to climb from 3 of them to saddles, and drove the bonds from 10 other starts, and found 12 paths, repeats included. The choices were of these sorts: over two bonded atoms; over two atoms that aren't bonded. 4 of the lowest paths were then tried in DFT. The record gives one that runs downhill from the gas if there is one, and otherwise the lowest, preferring those without side reactions. Each saddle has a negative curvature in DFT, and was followed down on both sides. A lower path, or another reaction altogether, may exist. Any barrier between the gas and the path's start wasn't searched for in DFT. Beside those counts, a second search from 22 new starts, with another learned potential, offered DFT two further paths.", "zero_point_terms": "They are harmonic, from the vibrations of 10 atoms at and around the reacting bonds, with all the others held.", "warnings": "The optimiser's points go through the program's interface for dynamics, which can warn of a trajectory's energy whenever the search jumps to an unrelated structure. A real change of electronic state at a given structure shows against its single point, and is then listed as a doubt."}, "known_errors": ["This sort of step hasn't been checked against measurements. Where 17 saddles from the same search were set against experiments, mostly for small molecules on silicon and metals, r²SCAN+rVV10's energy from the gas was off by 0.38 eV on average (70% of their mean size), and too low in 16.", "In a random 44 steps with a whole barrier, a harder search from another seed moved that by a mean 0.04 eV (3%), and lowered no highest saddle by over 0.05 eV, but in two it found only a barrier 0.3 or 0.5 eV (5 or 48%) higher. Of eight with a partial or stray path, it lowered one by 1.05 eV (75% of those barriers' mean). Of 11 with no barrier, it gave a saddle in one. ", "Energies are electronic ones, extrapolated to no smearing, with no zero-point, thermal or entropy terms and no spin–orbit coupling. They hold for this slab and coverage, and the slab's size wasn't varied for this case."], "reacting_bonds": {"mechanism_searched": "The molecule's Br is drawn towards Ga, but may end elsewhere. Its H goes to AsH.", "site_and_mechanism": "over two bonded atoms", "bonds_to_form": ["As69–H82"], "bonds_to_break": ["Br81–H82"], "pairs_that_the_search_drew_together": ["Ga57–Br81"]}, "outcome": "One saddle was found on the path.", "values": [{"quantity": "barrier", "definition": "The energy of the saddle less that of the path's start.", "eV": {"r²SCAN+rVV10": 0.73, "HSE06-D3(BJ)": 0.83, "rev-vdW-DF2": 0.62, "RPBE": 0.73, "ωB97M-V": 0.93}, "agreement": "The slab's 4 methods with dispersion span 0.31 eV, or 42% of r²SCAN+rVV10's value.", "zero_point_term_to_add_eV": {"r²SCAN+rVV10": -0.06}}, {"quantity": "saddle's energy from the gas", "definition": "The energy of the saddle less that of the reactants apart. It's negative where the saddle lies below the gas's level.", "eV": {"r²SCAN+rVV10": 0.37, "HSE06-D3(BJ)": 0.37, "rev-vdW-DF2": 0.3, "RPBE": 0.82, "ωB97M-V": 0.6}, "agreement": "The slab's 4 methods with dispersion agree on the sign, and span 0.30 eV, or 81% of r²SCAN+rVV10's value. RPBE, without dispersion, has the same sign as r²SCAN+rVV10.", "zero_point_term_to_add_eV": {"r²SCAN+rVV10": -0.03}}, {"quantity": "reverse barrier", "definition": "The energy of the saddle less that of the path's end.", "eV": {"r²SCAN+rVV10": 1.23, "HSE06-D3(BJ)": 1.21, "rev-vdW-DF2": 1.17, "RPBE": 1.32, "ωB97M-V": 1.51}, "agreement": "The slab's 4 methods with dispersion span 0.34 eV, or 28% of r²SCAN+rVV10's value.", "zero_point_term_to_add_eV": {"r²SCAN+rVV10": -0.08}}, {"quantity": "largest rise", "definition": "Each method's own largest rise from one state to a later one, between the reactants and the products, among the states that it calculated. In r²SCAN+rVV10 it's from the path's start to the saddle.", "eV": {"r²SCAN+rVV10": 0.73, "HSE06-D3(BJ)": 0.83, "rev-vdW-DF2": 0.62, "RPBE": 0.82, "ωB97M-V": 0.93}, "agreement": "The slab's 4 methods with dispersion span 0.31 eV, or 42% of r²SCAN+rVV10's value.", "zero_point_term_to_add_eV": {"r²SCAN+rVV10": -0.06}}, {"quantity": "adsorption energy", "definition": "The energy of the path's start less that of the reactants apart. It's negative where the gas binds, before it reacts. Only places near the reacting sites were searched.", "eV": {"r²SCAN+rVV10": -0.37, "HSE06-D3(BJ)": -0.46, "rev-vdW-DF2": -0.32, "RPBE": 0.09, "ωB97M-V": -0.33}, "agreement": "The slab's 4 methods with dispersion agree on the sign, and span 0.14 eV, or 38% of r²SCAN+rVV10's value. RPBE, without dispersion, has the opposite sign to r²SCAN+rVV10.", "zero_point_term_to_add_eV": {"r²SCAN+rVV10": 0.03}}, {"quantity": "reaction energy", "definition": "The energy of the path's end less that of the reactants apart. It's negative where the step releases energy. The product is the minimum in which this path ends, and may not be the lowest.", "eV": {"r²SCAN+rVV10": -0.87, "HSE06-D3(BJ)": -0.84, "rev-vdW-DF2": -0.86, "RPBE": -0.5, "ωB97M-V": -0.91}, "agreement": "The slab's 4 methods with dispersion agree on the sign, and span 0.07 eV, or 8% of r²SCAN+rVV10's value. RPBE, without dispersion, has the same sign as r²SCAN+rVV10.", "zero_point_term_to_add_eV": {"r²SCAN+rVV10": 0.05}}], "rate_constants": {"about": "log₁₀ of rates in s⁻¹ over one saddle at one site, by harmonic transition-state theory. Each takes its method's energies, and r²SCAN+rVV10's quantum vibrations of the atoms that the zero-point terms cover, with those under 50 cm⁻¹ raised to that. The spread is that of the methods with dispersion. It isn't the whole error, since tunnelling, other paths, anharmonic motion and the other atoms' entropy are left out. None is given where a barrier is too low for the theory, or from a molecule that the method binds by under 3kT. They haven't been checked against measurements, and aren't rates of growth or etching.", "tables": [{"of": "From the gas over the saddle. It's for a free site and an ideal gas at 1 Torr, and holds while adsorbed molecules mostly desorb again. None is given where they would mostly fill the site.", "rates": [{"celsius": 25, "log10_per_second": {"r²SCAN+rVV10": -2.9, "HSE06-D3(BJ)": -3.0, "rev-vdW-DF2": -1.8, "RPBE": -10.5, "ωB97M-V": -6.9}, "spread_in_decades": 5.1}, {"celsius": 250, "log10_per_second": {"r²SCAN+rVV10": -0.4, "HSE06-D3(BJ)": -0.4, "rev-vdW-DF2": 0.3, "RPBE": -4.7, "ωB97M-V": -2.6}, "spread_in_decades": 2.9}, {"celsius": 600, "log10_per_second": {"r²SCAN+rVV10": 1.1, "HSE06-D3(BJ)": 1.1, "rev-vdW-DF2": 1.5, "RPBE": -1.5, "ωB97M-V": -0.2}, "spread_in_decades": 1.7}]}, {"of": "From the path's start over the saddle. The molecule can desorb instead, so this doesn't rank gases by how readily they react.", "rates": [{"celsius": 25, "log10_per_second": {"r²SCAN+rVV10": 1.1, "HSE06-D3(BJ)": -0.6, "rev-vdW-DF2": 3.0, "RPBE": null, "ωB97M-V": -2.3}, "spread_in_decades": 5.3}, {"celsius": 250, "log10_per_second": {"r²SCAN+rVV10": 6.0, "HSE06-D3(BJ)": 5.1, "rev-vdW-DF2": 7.1, "RPBE": null, "ωB97M-V": 4.1}, "spread_in_decades": 3.0}, {"celsius": 600, "log10_per_second": {"r²SCAN+rVV10": 8.7, "HSE06-D3(BJ)": 8.2, "rev-vdW-DF2": 9.4, "RPBE": null, "ωB97M-V": 7.6}, "spread_in_decades": 1.8}]}, {"of": "Backwards from the path's end over the saddle.", "rates": [{"celsius": 25, "log10_per_second": {"r²SCAN+rVV10": -7.3, "HSE06-D3(BJ)": -6.9, "rev-vdW-DF2": -6.1, "RPBE": -8.7, "ωB97M-V": -11.9}, "spread_in_decades": 5.8}, {"celsius": 250, "log10_per_second": {"r²SCAN+rVV10": 1.2, "HSE06-D3(BJ)": 1.4, "rev-vdW-DF2": 1.8, "RPBE": 0.4, "ωB97M-V": -1.5}, "spread_in_decades": 3.3}, {"celsius": 600, "log10_per_second": {"r²SCAN+rVV10": 5.7, "HSE06-D3(BJ)": 5.8, "rev-vdW-DF2": 6.1, "RPBE": 5.2, "ωB97M-V": 4.1}, "spread_in_decades": 2.0}]}]}, "notes": ["A separate search over sites and conformers found no product of this equation alone that lies more than 0.05 eV below this path's."], "states": {"about": "All of these are r²SCAN+rVV10's, unless a key names another method. An atom's number is its place in the cell, and a bonded neighbour is any atom within about 1.3 times the sum of the covalent radii, which at a saddle can be a mere contact. Energies count from the surface before the step, with any arriving gas far away. An imaginary wavenumber is from DFT's curvature along a direction that the optimiser's model gave, so its size is a lower limit. Stiff vibrations are the harmonic ones above 1300 cm⁻¹, of the atoms around the reacting bonds alone. Bader's charges are left out where their basins were doubtful, and on a slab with covalent bonds between like atoms, where their signs can mislead. Löwdin's are on another scale, and are too positive by the electrons that their orbitals miss, as their mean shows. A slab's gap and edges are those of the whole thin slab at its k-points, surface states and underside included, so they aren't the material's own. Those points omit Γ, so they can overstate even the slab's gap, and serve only to compare states. Where a molecule has no bound empty level, its LUMO is a state of its box. The dipole is the whole cell's, and is positive where its positive end is on top.", "in_order": [{"state": "the surface before the step", "is": "a minimum", "stiff_vibrations_per_cm": [2185], "bonded_neighbours_Å": {"Ga57": "As54 2.43, As70 2.46, As49 2.50, As69 2.51", "As69": "H79 1.51, As66 2.49, Ga57 2.51, Ga64 2.51"}, "loewdin_charges_e": {"Ga57": 0.07, "As69": 0.15, "mean of all atoms": 0.03}, "gap_eV": {"r²SCAN+rVV10": 1.52, "HSE06-D3(BJ)": 1.95}, "band_edges_from_the_vacuum_eV": {"r²SCAN+rVV10": {"highest_filled": -5.05, "lowest_empty": -3.53}, "HSE06-D3(BJ)": {"highest_filled": -5.25, "lowest_empty": -3.29}}, "dipole_e_Å": 0.02}, {"state": "the arriving gas", "is": "a molecule of HBr", "lengths_Å": {"Br81–H82": 1.42}, "stiff_vibrations_per_cm": [2637], "bonded_neighbours_Å": {"Br81": "H82 1.42", "H82": "Br81 1.42"}, "loewdin_charges_e": {"Br81": -0.14, "H82": 0.22, "mean of all atoms": 0.04}, "homo_lumo_gap_eV": {"r²SCAN+rVV10": 6.8, "HSE06-D3(BJ)": 7.31}}, {"state": "the path's start", "is": "a minimum", "energy_eV": -0.37, "lengths_Å": {"As69–H82": 3.78, "Br81–H82": 1.47, "Ga57–Br81": 3.85}, "stiff_vibrations_per_cm": [2032, 2201], "bonded_neighbours_Å": {"Ga57": "As54 2.43, As70 2.46, As49 2.49, As69 2.50", "As69": "H79 1.51, As66 2.49, Ga57 2.50, Ga64 2.51", "Br81": "H82 1.47", "H82": "Br81 1.47"}, "loewdin_charges_e": {"Ga57": 0.06, "As69": 0.16, "Br81": -0.15, "H82": 0.16, "mean of all atoms": 0.03}, "gap_eV": {"r²SCAN+rVV10": 1.52, "HSE06-D3(BJ)": 1.95}, "dipole_e_Å": -0.08}, {"state": "the saddle", "is": "a saddle", "energy_eV": 0.37, "lengths_Å": {"As69–H82": 1.7, "Br81–H82": 1.83, "Ga57–Br81": 3.27}, "angles_deg": {"Br81–H82–As69": 156}, "imaginary_wavenumber_per_cm": 223, "stiff_vibrations_per_cm": [2201], "bonded_neighbours_Å": {"Ga57": "As70 2.41, As54 2.44, As49 2.44", "As69": "H79 1.51, H82 1.70, As66 2.48, Ga64 2.54", "Br81": "H82 1.83", "H82": "As69 1.70, Br81 1.83"}, "loewdin_charges_e": {"Ga57": 0.21, "As69": 0.15, "Br81": -0.35, "H82": 0.09, "mean of all atoms": 0.03}, "gap_eV": {"r²SCAN+rVV10": 1.51, "HSE06-D3(BJ)": 1.94}, "dipole_e_Å": -0.23, "other_bonds_since_the_reactants": "Ga57–As69 parted"}, {"state": "the path's end", "is": "a minimum", "energy_eV": -0.87, "lengths_Å": {"As69–H82": 1.52, "Br81–H82": 3.24, "Ga57–Br81": 2.57}, "stiff_vibrations_per_cm": [2143, 2160], "bonded_neighbours_Å": {"Ga57": "As54 2.42, As49 2.46, As70 2.46, Br81 2.57", "As69": "H82 1.52, H79 1.52, As66 2.46", "Br81": "Ga64 2.57, Ga57 2.57", "H82": "As69 1.52"}, "loewdin_charges_e": {"Ga57": 0.17, "As69": 0.1, "Br81": -0.11, "H82": 0.01, "mean of all atoms": 0.03}, "gap_eV": {"r²SCAN+rVV10": 1.53, "HSE06-D3(BJ)": 1.96}, "dipole_e_Å": -0.06, "other_bonds_since_the_reactants": "Ga64–Br81 formed, and Ga57–As69 and Ga64–As69 parted"}]}, "structures": {"about": "Positions in Å of the reacting groups and the atoms that hold them, with the vacuum along +z. The minima and saddles are r²SCAN+rVV10's. The slab is periodic in its plane, so two bonded atoms may be printed a cell apart.", "the path's start": "As49 7.06 4.23 15.91; As54 4.23 7.06 15.47; Ga57 5.60 5.87 17.08; Ga64 2.59 2.86 17.07; As66 1.89 6.56 18.63; As69 3.63 4.83 18.23; As70 6.56 7.57 18.57; H79 3.95 4.49 19.66; Br81 7.12 4.40 20.30; H82 6.84 5.80 19.97", "the saddle": "As49 7.13 4.20 15.84; As54 4.22 6.99 15.55; Ga57 5.94 6.01 16.96; Ga64 2.55 2.90 17.09; As66 1.70 6.71 18.67; As69 3.29 4.81 18.59; As70 6.58 7.60 18.64; H79 2.90 4.22 19.92; Br81 6.53 4.08 19.54; H82 4.93 4.82 19.04", "the path's end": "As49 7.13 4.22 15.85; As54 4.15 7.03 15.59; Ga57 5.71 5.84 17.02; Ga64 2.63 2.76 16.99; As66 1.03 7.45 18.64; As69 2.18 6.20 20.41; As70 6.57 7.51 18.62; H79 1.86 7.30 21.42; Br81 4.27 4.18 18.36; H82 3.56 6.79 20.15"}, "run_times": ["search for the step's paths with the learned potential PET-MAD and D3(BJ) (82 atoms): 589 s on 16 vCPUs (AMD EPYC).", "starts for a second search with the learned potential PET-MAD and D3(BJ) (82 atoms): 165 s on 8 vCPUs (AMD EPYC).", "searches for saddles and their ends with a learned potential, and not DFT (82 atoms): 14 s on one shared H100.", "single points on a second search's paths with the learned potential PET-MAD and D3(BJ) (82 atoms): 36 s on 4 vCPUs (AMD EPYC).", "r²SCAN+rVV10 relaxation, with the learned potential PET-MAD choosing the steps, 7 runs (80 to 82 atoms): 85 to 343 s each on 16 vCPUs (AMD EPYC, Intel Xeon).", "r²SCAN+rVV10 single point, with a search for lower electronic states, 10 runs (80 to 82 atoms): 145 to 282 s each on 16 vCPUs (AMD EPYC, Intel Xeon, Intel Xeon 6975P-C).", "r²SCAN+rVV10 relaxation of a molecule in the DFT code, with the learned potential PET-MAD choosing the steps (2 atoms): 11 s on 8 vCPUs (AMD EPYC).", "r²SCAN+rVV10 single point of a molecule in the DFT code, with a search for lower electronic states (2 atoms): 13 s on 8 vCPUs (AMD EPYC).", "r²SCAN+rVV10 search for saddles and their ends in the DFT code, with the learned potential PET-MAD choosing the steps (82 atoms): 3,722 s on 16 vCPUs (Intel Xeon).", "search for the lowest product with the learned potential PET-MAD and D3(BJ) (82 atoms): 365 s on 16 vCPUs (AMD EPYC).", "rev-vdW-DF2 single point of a molecule in the DFT code, with a search for lower electronic states (2 atoms): 11 s on 8 vCPUs (AMD EPYC).", "RPBE single point of a molecule in the DFT code, with a search for lower electronic states (2 atoms): 6 s on 8 vCPUs (AMD EPYC).", "HSE06-D3(BJ) single point of a molecule in the DFT code, with a search for lower electronic states (2 atoms): 15 s on 8 vCPUs (AMD EPYC).", "ωB97M-V single point of a molecule in the DFT code, with a search for lower electronic states (2 atoms): 37 s on 8 vCPUs (AMD EPYC).", "rev-vdW-DF2 single point, with a search for lower electronic states (80 atoms): 95 s on 16 vCPUs (AMD EPYC).", "RPBE single point, with a search for lower electronic states (80 atoms): 260 s on 16 vCPUs (Intel Xeon).", "HSE06-D3(BJ) single point, with a search for lower electronic states (80 atoms): 28 s on one H100.", "ωB97M-V single point, with a search for lower electronic states (80 atoms): 61 s on one H100.", "rev-vdW-DF2 single points on 3 structures in the DFT code, with a search for lower electronic states (82 atoms): 784 s on 16 vCPUs (AMD EPYC).", "RPBE single points on 3 structures in the DFT code, with a search for lower electronic states (82 atoms): 496 s on 16 vCPUs (Intel Xeon).", "HSE06-D3(BJ) single points on 3 structures in the DFT code, with a search for lower electronic states (82 atoms): 97 s on one H100.", "ωB97M-V single points on 3 structures in the DFT code, with a search for lower electronic states (82 atoms): 191 s on one H100.", "r²SCAN+rVV10 force constants by finite differences in the DFT code, 4 runs (80 to 82 atoms): 1,251 to 2,788 s each on 16 vCPUs (AMD EPYC, Intel Xeon, Intel Xeon 6975P-C).", "r²SCAN+rVV10 force constants by finite differences in the DFT code (2 atoms): 19 s on 8 vCPUs (AMD EPYC)."]}